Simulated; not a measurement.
{"formula": "CoRh2Se4", "space_group": "C2/m", "property": "plasma frequency and Fermi velocity", "method": {"name": "r²SCAN", "program": "The DFT code and BoltzTraP2 26.3.1", "known_error": "In our tests on 28 metals, its plasma frequencies missed the measured ones by 13% in the median and were mostly too high, most of all in the magnets Fe and FeSn, at 1.7 and 2.6 times the measured."}, "notes": ["These are the figures of the magnetic order that is given, and can change much with that order.", "The remaining notes are on the crystal's structure and ground state.", "A real form can lie above another if it is made at high pressure or temperature. DFT can also misrank two forms, as r²SCAN puts rutile above anatase, and hcp Co above bcc.", "A non-collinear magnetic order, of which none was calculated, may be lower.", "r²SCAN can give a metal moments that are too large, or that the real one lacks, and can choose the wrong order."], "caution": "Some of these results are doubtful; see the notes after them.", "values": {"plasma_frequency_eV": null, "rms_fermi_velocity_1e5_m_per_s": null, "resistivity_times_mean_free_path_1e-16_ohm_m2": null}, "structure": {"cell": {"a": 12.605, "b": 3.729, "c": 6.478, "beta": 121.22}, "sites": [["Co", "2a", 0, 0, 0], ["Rh", "4i", 0.2553, 0, 0.265], ["Se", "4i", 0.1293, 0, 0.4578], ["Se", "4i", 0.3688, 0, 0.0339]], "relaxed_in": "r²SCAN", "starting_structure": "a calculated one from the Materials Project"}, "ground_state": {"method": "r²SCAN", "program": "dft", "energy_above_hull_meV_per_atom": 34, "magnetic_order": "antiferromagnetic"}, "notes_on_the_results": {"notes": ["BoltzTraP2 interpolated the bands from 3402 irreducible k-points. The sums over the Fermi surface are at 300 K, without spin–orbit coupling, averaged over magnetic domains. The plasma frequency is Drude's, unscreened. All electrons are taken to have one mean free path λ, which isn't calculated. Correlations that make electrons heavier are left out. The figures below failed a check, so they are only a guide, and aren't given as values.", "The plasma frequency is 0.23 eV along c, 0.19 normal to the bc plane and 0.18 along b, with a root mean square of 0.20. The root-mean-square velocity is 1.79 × 10⁵ m/s.", "The resistivity times λ is 2400 × 10⁻¹⁶ Ω m² at 12° from the normal to the ab plane, 2700 at 12° from a and 2900 along b, with a harmonic mean of 2600. A product of over 999 isn't given as a value, since it is only rough, and the k-mesh's noise can make it far too low.", "With under 0.02 states per eV and atom at the Fermi level the sums are unsure, since the k-meshes may miss or misjudge such small pockets of carriers. The valence and conduction bands overlap by next to nothing, if at all, so the number of carriers depends strongly on the temperature.", "A plasma frequency under 0.2 eV may be mostly the k-mesh's noise.", "The remaining notes are on the crystal's structure and ground state.", "The crystal lies 34 meV per atom above another structure of this formula, one from our own calculations in space group Fd-3m.", "The ground state's bands, in r²SCAN, touch or overlap only slightly, and that functional can close a real gap."]}, "run_times": {"this_property": ["r²SCAN single point with band energies, 14 runs (14 atoms, 175 k-points, spin-polarised): from 73 s (bands at 148 k-points) to 2.7 min (bands at 567 k-points) on 16 vCPUs (AMD EPYC), summing to 27 min.", "BoltzTraP2, band interpolation and Boltzmann transport, 3 runs (14 atoms): from 2 s (8 bands, 148 irreducible k-points) to 6 s (10 bands, 1,180 irreducible k-points) on 4 vCPUs (AMD EPYC), summing to 10 s.", "BoltzTraP2, band interpolation and Boltzmann transport (14 atoms, 10 bands, 3,402 irreducible k-points): 32 s on 32 vCPUs (AMD EPYC).", "Together these used 7.5 vCPU-hours."]}}